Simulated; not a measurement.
{"formula": "La3Cu4Ga2", "space_group": "C2/m", "property": "relaxed structure and formation energy", "method": {"name": "r²SCAN", "program": "dft", "known_error": "On alloys and other crystals with few anions or none in our tests, it missed measured formation enthalpies by 0.05 eV per atom and volumes by 1.5% on average. Its competing phases and elements may have used any of our builds. Put on one zero, their energies agreed within 0.13 meV per atom in nine of ten, but about one magnetic run in fifty ended in another state."}, "notes": ["A learned potential took the relaxation's first steps, and DFT finished it. No distortion of lower symmetry was looked for, except any that an order of spins or orbitals brings, so the crystal may be unstable against one.", "The hull is built from a list of measured and predicted phases of these elements, in the same method. Most of those were relaxed by a learned potential and then loosely by DFT, which in a few left the potential's cell as it was.", "In our tests the cohesive energies of 22 transition metals missed by 0.4 eV per atom on average, and a compound carries its elements' errors in proportion.", "The states at the Fermi level are averaged over about 0.1 eV.", "A label such as La1 counts that element's sites, in the structure's order.", "The formation energy is relative to double hcp La, fcc Cu and α-Ga."], "values": {"formation_energy_eV_per_atom": -0.357, "energy_above_hull_meV_per_atom": 45, "cohesive_energy_eV_per_atom": 4.03, "band_gap_eV": 0.0, "states_at_fermi_level_per_eV_per_atom": 0.75, "unenhanced_sommerfeld_coefficient_mJ_per_K2_per_mol_of_atoms": 1.77, "density_g_per_cm3": 7.16, "volume_Å3_per_atom": 20.89, "magnetic_order": "none", "dimensions_of_bonding": 3, "is_polar": false, "nearest_neighbours_Å": {"Cu–Ga": 2.47, "La–Cu": 2.96}, "neighbours": {"La1": "8 Cu (2 at 2.97, 2 at 3.25 and 4 at 3.29 Å), 6 Ga (4 at 3.59 and 2 at 3.60 Å) and 4 La at 3.86 Å", "La2": "6 Cu at 2.96 to 3.20 Å, 4 Ga (1 at 3.26, 1 at 3.31 and 2 at 3.40 Å) and 5 La (1 at 3.69, 2 at 3.70 and 2 at 3.86 Å)", "Cu1": "2 Ga at 2.55 Å, 2 Cu at 2.68 and 2.76 Å and 6 La at 3.06 to 3.25 Å", "Cu2": "3 Ga (1 at 2.47 and 2 at 2.55 Å), 3 Cu (2 at 2.54 and 1 at 2.76 Å) and 4 La (1 at 2.96, 1 at 2.97 and 2 at 3.29 Å)", "Ga": "5 Cu (1 at 2.47 and 4 at 2.55 Å) and 7 La at 3.26 to 3.60 Å [icosahedron]"}, "lowest_mixture_of_other_formulas": [{"formula": "LaCu2", "space_group": "P6/mmm", "share_of_atoms": 0.667, "formation_energy_eV_per_atom": -0.195, "structure_is_from": "the Materials Project"}, {"formula": "LaGa2", "space_group": "P6/mmm", "share_of_atoms": 0.333, "formation_energy_eV_per_atom": -0.819, "structure_is_from": "the Materials Project"}], "energy_above_that_mixture_meV_per_atom": 45}, "structure": {"cell": {"a": 10.625, "b": 4.291, "c": 8.386, "beta": 100.37}, "sites": [["La", "2a", 0, 0, 0], ["La", "4i", 0.3722, 0, 0.6229], ["Cu", "4i", 0.0798, 0, 0.6433], ["Cu", "4i", 0.2621, 0, 0.9233], ["Ga", "4i", 0.3231, 0, 0.2223]], "relaxed_in": "r²SCAN", "before_relaxation": {"source": "a calculated one from the Alexandria database", "space_group": "C2/m", "cell": {"a": 10.582, "b": 4.317, "c": 8.508, "beta": 100.18}, "sites": [["La", "2a", 0, 0, 0], ["La", "4i", 0.3742, 0, 0.6232], ["Cu", "4i", 0.0807, 0, 0.6418], ["Cu", "4i", 0.2666, 0, 0.9241], ["Ga", "4i", 0.3176, 0, 0.2256]]}}, "notes_on_the_results": {"notes": ["Another structure of this formula, one from Alexandria in space group C2/m too but with its atoms arranged differently, lies 9 meV per atom below the crystal. That structure has a formation energy of −0.367 eV per atom and 21.1 Å³ per atom, and is listed with 9 atoms in its primitive cell. On its own mesh of k-points, that structure's gap is zero in r²SCAN.", "No lower state came from starting with parallel or opposed spins."]}, "run_times": {"relaxation_and_ground_state": ["The learned potential PET-MAD, first guess at the structure, which DFT may not use (9 atoms): 17 s on 4 vCPUs (AMD EPYC).", "r²SCAN single point, 3 runs (9 atoms): from 12 s (200 k-points, light settings) to 16 s (60 k-points, spin-polarised) on 4 vCPUs (AMD EPYC), summing to 41 s.", "r²SCAN single point, 9 runs: from 7 s (9 atoms, 200 k-points, spin-polarised, light settings) to 48 s (18 atoms, 100 k-points, spin-polarised, light settings) on 16 vCPUs, summing to 4.0 min.", "r²SCAN relaxation (9 atoms, 225 k-points, 7 steps): 33 s on 16 vCPUs (Intel Xeon).", "r²SCAN single point with band energies (9 atoms, 240 k-points, bands at 348 k-points): 29 s on 16 vCPUs (Intel Xeon).", "Together these used 84 vCPU-minutes."]}}